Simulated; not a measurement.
{"formula": "MgMnSnCl6", "space_group": "P-31c", "property": "magnetic ground state among collinear orders", "method": {"name": "r²SCAN+U+rVV10 (U = 1.7 eV on Mn)", "program": "dft", "known_error": "On oxides and halides with a U in our tests, it told rightly whether a magnet has a net moment or is an antiferromagnet in 158 of 184, missed measured ordered moments by 0.3 μB on average, and gave an order to 10 of 11 that really have none. Its competing phases and elements may have used any of our builds. Put on one zero, their energies agreed within 0.13 meV per atom in nine of ten, but about one magnetic run in fifty ended in another state."}, "notes": ["The moments are spins alone, and a site's is that within a sphere whose radius is about 0.4 of its atom's shortest bond.", "The values with spin–orbit coupling rest on a further run, with no atom moved and the spins started along c. All the others leave it out.", "In our tests on five chlorides and bromides, the gap in r²SCAN with a U was up to 1.5 eV too narrow.", "With spin–orbit coupling a gap in r²SCAN+U+rVV10 is usually too narrow, so it needn't be nearer the real one than the gap without."], "caution": "Some of these results are doubtful; see the notes after them.", "structure": {"cell": {"a": 6.478, "c": 12.157}, "sites": [["Mg", "2c", "1/3", "2/3", 0.25], ["Mn", "2d", "2/3", "1/3", 0.25], ["Sn", "2b", 0, 0, 0], ["Cl", "12i", 0.0039, 0.363, 0.1332]], "relaxed_in": "r²SCAN+U+rVV10 (U = 1.7 eV on Mn)", "starting_structure": "a calculated one from the Alexandria database"}, "values": {"magnetic_order": "antiferromagnetic", "kind_of_order_is_decided_in_this_method": true, "net_moment_μB_per_formula_unit": 0.0, "site_moments_μB": {"Mn": [4.48, -4.48]}, "with_spin_orbit": {"sizes_of_spin_moments_μB": {"Mn": 4.48}}, "without_it_on_the_same_k_points": {"sizes_of_spin_moments_μB": {"Mn": 4.48}}, "list_of_orders": [{"order": "the ground state's order (spins opposed in none of the Mn–Mn pairs at 6.48 Å and all at 7.14 Å)", "energy_meV_per_magnetic_atom": -0.8}, {"order": "spins opposed in 2/3 of the Mn–Mn pairs at 6.48 Å and 1/3 at 7.14 Å", "energy_meV_per_magnetic_atom": -0.8}, {"order": "spins opposed in 2/3 of the Mn–Mn pairs at 6.48 Å and half at 7.14 Å", "energy_meV_per_magnetic_atom": -0.4}, {"order": "spins opposed in none of the Mn–Mn pairs at 6.48 Å and half at 7.14 Å", "energy_meV_per_magnetic_atom": -0.4}, {"order": "parallel spins", "energy_meV_per_magnetic_atom": 0}]}, "ground_state": {"method": "r²SCAN+U+rVV10", "program": "dft", "energy_above_hull_meV_per_atom": 26}, "notes_on_the_results": {"notes": ["By their coarse meshes of k-points, the list's energies can be several meV off.", "The lowest orders that were compared lie within 1 meV per magnetic atom of each other, so in this method the crystal would order only below about 10 K, if at all, unless other pairs of spins couple more strongly.", "Spins are parallel out to 6.48 Å, and opposed in all of the Mn–Mn pairs at 7.14 Å and in all at 9.64 Å. The spins form alternating (001) layers, 6.1 Å apart. With its spins parallel, the net moment is 5.00 μB per formula unit, which counts the spin outside the spheres too.", "This is the lowest state found from six collinear starts. The list's distances and energies, per Mn, are from rougher runs with fewer k-points, on the structure relaxed from parallel spins. With the full k-points, and relaxed only where that promised a gain, this state lies 0.7 meV per Mn below parallel spins. Relaxing this order promised next to no gain, so its structure is the one to which the parallel start relaxed. The list leaves out further states, from −0.1 up."]}}